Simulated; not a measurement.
{"formula": "YBi2MnO6", "space_group": "P1", "property": "spontaneous polarisation and its reversal", "method": {"name": "r²SCAN+U (U = 1.7 eV on Mn), with a search for a non-polar structure from which the Berry phase could be followed, at 0 K", "program": "The DFT code, with our own scripts for that search", "known_error": "The error of these figures isn't known, since our tests against measurement counted no such run."}, "notes": ["References were sought only in the crystal's primitive cell. An antipolar order that needs a larger cell wasn't tried, and could lie far lower, even below the crystal.", "The values leave out spin–orbit coupling.", "The remaining notes are on the crystal's structure and ground state.", "In our tests on oxides, the gap in r²SCAN with a U missed measured ones by 0.5 eV on average, and was about as often too wide as too narrow.", "r²SCAN+U can choose the wrong magnetic order, or give one to a crystal that really has none."], "caution": "Some of these results are doubtful; see the notes after them.", "structure": {"cell": {"a": 5.543, "b": 5.789, "c": 6.037, "alpha": 118.32, "beta": 117.33, "gamma": 90.26}, "sites": [["Y", "1a", 0, 0, 0], ["Bi", "1a", 0.2503, 0.829, 0.549], ["Bi", "1a", 0.7973, 0.3465, 0.5756], ["Mn", "1a", 0.4947, 0.465, 0.9579], ["O", "1a", 0.1418, 0.157, 0.46], ["O", "1a", 0.1974, 0.6372, 0.9675], ["O", "1a", 0.3363, 0.1717, 0.9736], ["O", "1a", 0.6321, 0.6754, 0.8476], ["O", "1a", 0.7343, 0.2431, 0.8763], ["O", "1a", 0.8411, 0.6943, 0.4867]], "relaxed_in": "r²SCAN+U (U = 1.7 eV on Mn)", "starting_structure": "a calculated one from the Alexandria database"}, "values": {"spontaneous_polarisation_μC_per_cm2": null, "switching_barrier_upper_bound_meV_per_atom": null, "polar_well_depth_upper_bound_meV_per_atom": null, "ideal_switching_field_upper_bound_MV_per_cm": null}, "ground_state": {"method": "r²SCAN+U", "program": "dft", "energy_above_hull_meV_per_atom": 90, "magnetic_order": "ferromagnetic", "kind_of_order_is_decided_in_this_method": false}, "notes_on_the_results": {"notes": ["No polarisation or barrier is given. The reference is a non-polar structure halfway to the reversed crystal, but the electrons' state and its Berry phase couldn't be followed smoothly to it. Each atom is taken straight to a nearby place of its kind in the reversed copy, so routes on which a group turns far, and most on which layers slide, aren't tried.", "Relaxed with its symmetry held, the reference has space group P-1, and came out 23.6 meV per atom above the crystal.", "With its own axes and origin, it has a = 5.516 Å, b = 5.879 Å, c = 5.982 Å, alpha = 116.97°, beta = 90.54° and gamma = 117.27°, with Y at 1a (0, 0, 0), Bi at 2i (0.2036, 0.4131, 0.6242), Mn at 1f (0.5, 0, 0.5), O at 2i (0.1563, 0.485, 0.2914), O at 2i (0.211, 0.0141, 0.6791) and O at 2i (0.3567, 0.1217, 0.3024).", "This reference did relax, but we give no depth for the polar well where a calculation on its route failed or is in doubt.", "With a U this crystal's electrons have several states, which weren't searched again in the reference. That could therefore lie lower, so its energy, the well's depth and the field aren't given as values. Where a reference slides back into the crystal, it is relaxed again from a symmetric filling of the orbitals, which can leave it tens of meV per atom too high.", "The remaining notes are on the crystal's structure and ground state.", "The magnetic order is undecided, since the lowest states are too close to rank with confidence.", "The gap depends on the order: in r²SCAN+U and on the same k-points, another state, with opposed spins and no net moment, has a gap that is 0.08 eV wider."]}, "run_times": {"this_property": ["r²SCAN+U relaxation (10 atoms, 4×4×4 k-mesh, spin-polarised, 10 steps): 22 s on 16 vCPUs (Intel Xeon).", "r²SCAN+U single point (10 atoms, 294 k-points, spin-polarised): 20 s on 16 vCPUs (AMD EPYC).", "r²SCAN+U single point with band energies, 3 runs (10 atoms, 294 k-points, spin-polarised): from 15 s (bands at 15 k-points) to 23 s (bands at 248 k-points) on 16 vCPUs, summing to 58 s.", "r²SCAN+U single point with Berry-phase polarisation, 12 runs (10 atoms, 6×6×6 k-mesh, spin-polarised): 13 to 38 s each on 16 vCPUs, summing to 3.8 min.", "Together these used 87 vCPU-minutes."]}}